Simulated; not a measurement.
{"formula": "Cr2N", "space_group": "P-31m", "property": "dilute substitutional solute", "of": {"solute": "Pd"}, "method": {"name": "r²SCAN supercell, relaxed in a fixed cell and corrected for its strain", "program": "dft", "known_error": "In pure non-magnetic metals, plain r²SCAN missed 22 measured heats of solution by 0.13 eV on average and up to 0.5, 32 changes of volume by 0.6 Å³ and up to 3.8, with transition metals' the worst, and 18 bindings with a vacancy by 0.07 eV and up to 0.2, and all three heats at saturation were 0.3 to 0.7 eV too high; no compound was checked; no magnet was checked in this functional."}, "notes": ["One atom of Pd took the place of one of Cr or N in an antiferromagnetic supercell of 72 atoms that repeats every 9.7 Å, and the atoms were relaxed in the fixed cell. Each of four unlike sites was calculated.", "An element's sites are numbered in the order in which the structure lists them.", "The remaining notes are on the crystal's structure and ground state.", "A real form can lie above another if it is made at high pressure or temperature. DFT can also misrank two forms, as r²SCAN puts rutile above anatase, and hcp Co above bcc.", "r²SCAN can give a metal moments that are too large, or that the real one lacks, and can choose the wrong order.", "r²SCAN puts the magnetic metals Cr, Fe and Co too low in energy beside many of their compounds, so this crystal's energy above the hull may be too high."], "caution": "The crystal's structure or ground state is in some doubt; see the notes after the results.", "structure": {"cell": {"a": 4.852, "c": 4.534}, "sites": [["Cr", "6k", 0.3353, 0, 0.2454], ["N", "1a", 0, 0, 0], ["N", "2d", "1/3", "2/3", 0.5]], "relaxed_in": "r²SCAN", "starting_structure": "a measured one from the Crystallography Open Database"}, "values": {"replaces": "Cr", "heat_of_solution_from_its_element_eV": 1.45, "chemical_potential_of_the_replaced_atom_for_that_heat_from_its_element_eV": 0.0, "heat_of_solution_at_saturation_eV": 1.74, "change_of_volume_Å3_per_solute_atom": 6.6}, "ground_state": {"method": "r²SCAN", "program": "dft", "energy_above_hull_meV_per_atom": 138, "magnetic_order": "antiferromagnetic"}, "notes_on_the_results": {"notes": ["Its heat of solution on Cr is 1.45 eV, counted from fcc Pd (space group Fm-3m, ferromagnetic in r²SCAN, unlike the real metal; the moments lower that metal by about 10 meV per Pd atom). By these energies the host lies above a mixture of other phases, and so can't grow in equilibrium. The conditions that those would set stand in for its growth, with a chemical potential, counted from the element at 0 K, of 0.00 eV for Cr. The heat would be 1.63 eV on Cr, 3.63 eV on N1 and 3.91 eV on N2. At saturation the heat on Cr is 1.74 eV, with chemical potentials, counted from the elements at 0 K, of −0.30 eV for Pd and 0.00 eV for Cr, in equilibrium with elemental Cr and solid CrPd (structure by analogy). That heat depends on how stable solid CrPd really is, for which only a predicted structure was used. The higher the heat at saturation, the less dissolves. The host lies 138 meV per atom above its competing phases of other formulas, and is taken as level with them for the chemical potentials, which is a convention: setting them by the host and some of those phases could move a heat by many times that much.", "With the Pd on Cr, relaxing moves the nearest atoms: 3 N by 0.16 Å outwards on average. The Pd ends 0.30 Å off the site, and as nearest neighbours has 3 N at 2.16 to 2.21 Å. By the cell's stress and the host's bulk modulus, each atom of Pd would swell the crystal by 6.6 Å³, or 65% of a mean atom's volume. For the fixed cell's strain, 0.02 eV has been taken off its energy there. For a large misfit, larger cells changed the heats by up to 0.2 eV in our three tests, and may change them by more. The Pd itself has next to no moment. The cell has a net moment of 2.47 μB.", "On Cr the Pd would change the volume by +6.1 Å³, has a moment of 0.15 μB, and has 3 N at 2.11 to 2.23 Å. On N1 it would change the volume by +17.0 Å³, ends 1.07 Å off the site, has a moment of 0.11 μB, and has 3 Cr at 2.23 Å. On N2 it would change the volume by +19.6 Å³, ends 0.71 Å off the site, has next to no moment, and has 6 Cr at 2.28 to 2.58 Å and 2 N at 2.62 Å.", "No site between the atoms was calculated. Each cell was relaxed again after the Pd had been pushed 0.3 Å off its place, so that no symmetry could hold it. That lowered the cell's energy by 1.20 eV for the lone Pd on N1, and the results above are for that form. A lower form may still have been missed. Zero-point motion and the entropy of vibrations are left out.", "The remaining notes are on the crystal's structure and ground state.", "Another structure of this formula, one built by analogy with a form of Mn₂N, in space group Pbcn, lies 11 meV per atom below the crystal.", "In its magnetic order, a distortion strains the crystal by up to 1.1% and shifts atoms by up to 0.08 Å, which is averaged out in the structure that is given."]}, "run_times": {"this_property": ["Choice of a supercell: 2 s on 16 vCPUs (AMD EPYC).", "r²SCAN single point (18 atoms, 768 k-points, spin-polarised): 31 s on 16 vCPUs (AMD EPYC).", "r²SCAN single point, 17 runs (spin-polarised): from 38 s (18 atoms, 768 k-points) to 14 min (72 atoms, 192 k-points) on 16 vCPUs (AMD EPYC), summing to 56 min.", "r²SCAN relaxation in a fixed cell, 13 runs (72 atoms, 3×3×3 k-mesh, spin-polarised): from 43 s (6 steps) to 5.8 min (9 steps) on 16 vCPUs (AMD EPYC), summing to 43 min.", "Together these used 27 vCPU-hours.", "Its runs, timed or not, include those on the perfect crystal, but not any shared ones behind its elements' energies and its competing phases."]}}